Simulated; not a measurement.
{"formula": "SrLaMgZn", "space_group": "F-43m", "property": "relaxed structure and formation energy", "method": {"name": "r²SCAN", "program": "dft", "known_error": "On alloys and other crystals with few anions or none in our tests, it missed measured formation enthalpies by 0.05 eV per atom and volumes by 1.5% on average. Its competing phases and elements may have used any of our builds. Put on one zero, their energies agreed within 0.13 meV per atom in nine of ten, but about one magnetic run in fifty ended in another state."}, "notes": ["A learned potential took the relaxation's first steps, and DFT finished it. No distortion of lower symmetry was looked for, except any that an order of spins or orbitals brings, so the crystal may be unstable against one.", "The hull is built from a list of measured and predicted phases of these elements, in the same method. Most of those were relaxed by a learned potential and then loosely by DFT, which in a few left the potential's cell as it was.", "The states at the Fermi level are averaged over about 0.1 eV.", "Our list of phases has no other structure of this formula, so none was compared."], "values": {"formation_energy_eV_per_atom": -0.107, "energy_above_hull_meV_per_atom": 107, "cohesive_energy_eV_per_atom": 2.33, "band_gap_eV": 0.0, "states_at_fermi_level_per_eV_per_atom": 0.72, "unenhanced_sommerfeld_coefficient_mJ_per_K2_per_mol_of_atoms": 1.7, "density_g_per_cm3": 4.29, "volume_Å3_per_atom": 30.57, "magnetic_order": "none", "dimensions_of_bonding": 3, "is_polar": false, "nearest_neighbours_Å": {"La–Mg": 3.41, "Sr–Mg": 3.41, "Sr–Zn": 3.41}, "neighbours": {"Sr": "4 Mg at 3.41 Å, 4 Zn at 3.41 Å and 6 La at 3.94 Å", "La": "4 Mg at 3.41 Å, 4 Zn at 3.41 Å and 6 Sr at 3.94 Å", "Mg": "4 Sr at 3.41 Å and 4 La at 3.41 Å", "Zn": "4 Sr at 3.41 Å and 4 La at 3.41 Å"}, "shortest_distances_of_other_pairs_Å": {"Mg–Zn": 3.94}, "lowest_mixture_of_other_formulas": [{"formula": "LaMgZn", "space_group": "P-62m", "share_of_atoms": 0.75, "formation_energy_eV_per_atom": -0.284, "structure_is_by_analogy": true}, {"formula": "Sr", "share_of_atoms": 0.25}], "energy_above_that_mixture_meV_per_atom": 107}, "structure": {"cell": {"a": 7.879}, "sites": [["Sr", "4a", 0, 0, 0], ["La", "4b", 0.5, 0.5, 0.5], ["Mg", "4c", 0.25, 0.25, 0.25], ["Zn", "4d", 0.75, 0.75, 0.75]], "relaxed_in": "r²SCAN", "before_relaxation": {"source": "a calculated one from the Alexandria database", "space_group": "F-43m", "cell": {"a": 7.884}, "sites": [["Sr", "4a", 0, 0, 0], ["La", "4b", 0.5, 0.5, 0.5], ["Mg", "4c", 0.25, 0.25, 0.25], ["Zn", "4d", 0.75, 0.75, 0.75]]}}, "notes_on_the_results": {"notes": ["The formation energy is relative to fcc Sr (ferromagnetic in r²SCAN, unlike the real metal; the moments lower that metal by about 8 meV per Sr atom), double hcp La, hcp Mg and hcp Zn.", "No lower state came from starting with parallel or opposed spins."]}, "run_times": {"relaxation_and_ground_state": ["The learned potential PET-MAD, first guess at the structure, which DFT may not use (4 atoms): 12 s on 4 vCPUs (AMD EPYC).", "r²SCAN single point, 9 runs: from 7 s (4 atoms, 7×7×7 k-mesh, light settings) to 33 s (8 atoms, 256 k-points, spin-polarised, light settings) on 4 vCPUs (Intel Xeon), summing to 2.3 min.", "r²SCAN relaxation, 2 runs (4 atoms, 4 steps): 14 s (7×7×7 k-mesh) and 16 s (12×12×12 k-mesh) on 4 vCPUs (Intel Xeon).", "r²SCAN single point with band energies (4 atoms, 7×7×7 k-mesh, bands at 72 k-points): 16 s on 4 vCPUs (Intel Xeon).", "Together these used 13 vCPU-minutes."]}}